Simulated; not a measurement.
{"formula": "Sr6Sc2Al4O15", "space_group": "C2", "property": "point defect", "of": {"defect": "La on Sr's site", "site": ["Sr", "2b", 0, 0.9401, 0.5]}, "method": {"name": "HSE06 supercell at one k-point, with the atoms held where r²SCAN left them after a search in PBEsol, and corrected for its size", "program": "VASP 6.6.1, with our DFT code for the band gap and the permittivities, and pydefect 0.10.1 for the correction"}, "notes": ["VASP then ran HSE06 on four of the defect's structures and on the perfect cell, with the atoms held. Those are the states that were stable in r²SCAN or might become so, with any other spin that lay lowest in PBEsol but that neither of the two could hold, and the hybrid hasn't tested any other charge. The valence-band top is the perfect cell's highest level, moved by r²SCAN's step from its k-point to the true top, and the gap of 5.8 eV is HSE06's by our DFT code.", "Where La has a partly filled d or f shell, its levels are less sure, since its structures and spins come from semilocal functionals, and a hybrid too can misplace such a shell.", "This La has its usual valence at a charge of +1, so at −1 the last electrons may be trapped on the host's atoms beside it. Only the nearest neighbours are listed, so longer bonds may be left out.", "The remaining notes are on the crystal's structure and ground state.", "The gap in r²SCAN is typically 20 to 30% too narrow, by our tests."], "caution": "Some of these results are doubtful; see the notes after them.", "structure": {"cell": {"a": 17.215, "b": 5.626, "c": 7.559, "beta": 91.33}, "sites": [["Sr", "2a", 0, 0, 0], ["Sr", "2b", 0, 0.9401, 0.5], ["Sr", "4c", 0.1621, 0.5464, 0.9722], ["Sr", "4c", 0.1736, 0.5268, 0.4983], ["Sc", "4c", 0.1583, 0.0263, 0.2489], ["Al", "4c", 0.0153, 0.5007, 0.2283], ["Al", "4c", 0.1923, 0.0352, 0.7552], ["O", "2a", 0, 0.4846, 0], ["O", "4c", 0.0549, 0.2225, 0.2779], ["O", "4c", 0.0707, 0.6064, 0.6894], ["O", "4c", 0.0874, 0.7222, 0.2537], ["O", "4c", 0.1401, 0.03, 0.9535], ["O", "4c", 0.1616, 0.0296, 0.5303], ["O", "4c", 0.2383, 0.3012, 0.2278], ["O", "4c", 0.2472, 0.3006, 0.7664]], "relaxed_in": "r²SCAN", "starting_structure": "a guess, made by putting other elements into another crystal's structure, and relaxing or resizing it with learned potentials"}, "values": {"host_band_gap_eV": 5.78, "stable_charges": null, "transition_levels": [{"charges": "+1/-1", "above_valence_band_eV": null, "below_conduction_band_eV": null}]}, "ground_state": {"method": "r²SCAN", "program": "our DFT code", "energy_above_hull_meV_per_atom": 0, "magnetic_order": "none"}, "notes_on_the_results": {"notes": ["Charges from +1 to −1 were calculated, in a supercell of 108 atoms whose images lie 11.7 Å apart. There, at one mean-value k-point, away from Γ, VASP relaxed 13 defect structures with PBEsol, and then, with r²SCAN, the best at each charge that the defect held. A relaxation stops, often at its first step in the second functional, once it is predicted to gain under 4 meV more in the first or 8 meV in the second, and that gain is counted. One that runs out of steps may have up to 50 meV left. The size correction (after Kumagai and Oba) uses a static permittivity of 13.2 to 18.2 by axis. Of three sites it is on the one that is lowest at a charge of +1, by 0.17 and 0.33 eV in PBEsol. Its other charges were started only there, and on another site its levels may differ. Of the four sites that Sr has, only three were calculated.", "The study in r²SCAN has these doubts. At a charge of 0 the electron settles on La, whose empty 4f levels r²SCAN puts too low, so that charge's energy and levels aren't settled. Whether a charge more negative than 0 is stable isn't known, since that turns on an energy that this method can't give. The hybrid ran only on its structures, so a level beside a charge of 0 isn't settled here either.", "As the Fermi level rises through the gap, the defect's charge seems to go from +1 to −1. (+1/−1) isn't settled: at a charge of 0, the study in r²SCAN, with self-interaction taken out, traps its electron, and the hybrid binds it less than that study does, and by under 0.6 eV if at all, on a structure from that study. Whatever that state's energy, the charges +1 and −1 cross 5.35 eV above the valence-band top and 0.42 eV below the conduction-band bottom, so the donor level is at least that deep. The charge of −1 may not be stable at all, since the state at a charge of 0 may lie lower.", "Counting from the valence-band top, the study from r²SCAN's energies, in the same gap, has (+1/0) at 5.00 eV; (0/−1) unsettled at 5.66 eV. That study's energy at a charge of 0 isn't plain r²SCAN's, whose self-interaction tends to spread a carrier. The trapped electron's energy is taken from its orbital, as calculated in the same structure without that carrier. Not all of that study's levels are settled.", "At a charge of +1, it has 8 O at 2.43 to 2.73 Å, where Sr had 8 O at 2.51 to 2.83 Å. At a charge of −1, it has 8 O at 2.41 to 2.88 Å, where Sr had 8 O at 2.51 to 2.83 Å.", "With self-interaction taken out, the study in r²SCAN traps an electron 0.78 eV from the conduction-band bottom, at a charge of 0. Methods can differ by half an eV or more on such a carrier, even on one structure.", "These further numbers aren't settled. A state at a charge of 0 isn't counted, since a carrier is bound less than in r²SCAN with its self-interaction taken out. If it is counted, then by HSE06's own states, at +1, 0 and −1, the metastable (+1/0) lies 0.37 eV below the conduction-band bottom.", "HSE06 often makes so wide a gap too narrow, by a few tenths of an eV or, in the widest, by over 2 eV, so levels may lie further from one edge or both than is given, and one just inside the true gap may be missed."], "on_the_method": {"known_error": "Twenty donors' levels were 0.13 eV from measured ones on average, but the eight deeper than 0.1 eV were 0.3 off and the worst 1.2."}}, "run_times": {"this_property": ["Our DFT code, r²SCAN single point (27 atoms, 24 k-points): 25 s on 4 vCPUs (Intel Xeon).", "Our DFT code, HSE06 single point with band energies (27 atoms, 15 k-points, bands at 2 k-points): 97 s on 16 vCPUs (Intel Xeon).", "Our DFT code, r²SCAN single point with band energies (27 atoms, 50 k-points, bands at 4 k-points): 13 s on 16 vCPUs (Intel Xeon).", "Our DFT code, r²SCAN DFPT Γ-point phonons, permittivity and Born charges with their ground state (27 atoms, 24 k-points, further k-points of its own for the field's response): 82 s on 16 vCPUs (Intel Xeon).", "pydefect, finite-size charge corrections, 22 runs: 2 to 4 s each on 4 vCPUs (Intel Xeon), summing to 52 s.", "Its runs, timed or not, include those on the perfect crystal, and the semilocal search for the defect's structures."]}}